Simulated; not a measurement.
{"what": "the N 1s, In 3d, Ga 2p and O 1s XPS lines at a defect", "defect": "a vacancy of O", "passivant": "N", "place": "1.3 Å into the amorphous InGaZnO₄ from interface 1, amorphous InGaZnO₄ under amorphous SiO₂", "stack": "amorphous SiO₂ on amorphous InGaZnO₄", "series": ["XPS lines: the passivants of one O vacancy (at O123, a vacancy of O) in a stack of amorphous SiO₂ on amorphous InGaZnO₄, by the passivant"], "model": "The clean cell has 245 atoms and is 11.0 × 11.0 Å in the plane. It repeats 14 Å of amorphous InGaZnO₄ and 12 Å of amorphous SiO₂, with no vacuum. The periodic stack has 14 Å of amorphous InGaZnO₄ and 12 Å of amorphous SiO₂, with two abrupt interfaces and no hydrogen. Both glasses were melted and quenched together, with walls to keep their cations from mixing, on the learned potential NEP89, and then annealed on the learned potential PET-MAD, while a restraint kept the layers from polarising along the normal. This one was chosen from 8 that r²SCAN relaxed, by their energies, gaps, built-in fields and odd coordinations. r²SCAN aged it by keeping whichever of 644 local disturbances lowered it, and relaxed its atoms and its period at a fixed area. The disorder of so small a cell leaves a built-in field of about 0.6 V/nm in the amorphous SiO₂, in r²SCAN. It is one model of many possible local structures.", "method": "XPS binding energies by ΔSCF in VASP 6.6.1, with plane waves to 420 eV and PAW potentials, in the screened hybrid HSE06, the meta-GGA r²SCAN and the GGA PBEsol, each self-consistent. A binding energy is the total energy with one core electron taken from one atom, less the ground state's, with the atoms held. The valence electrons relax about the hole. The hole is spherical and has no spin, and the other core electrons are frozen, so there are no multiplets, spin–orbit splittings, satellites or widths. The structures were relaxed beforehand in our DFT code's HSE06. The runs have the one k-point (¼, ¼, ¼). The electron leaves the cell, and the hole's periodic images are removed by this study's own solution of Komsa and Pasquarello's model, with the layers' calculated optical permittivities. That leaves a lone hole at its nearest interface, with the thick layer on each side going on for ever, and with any layer of under 8.5 Å between them as it is. No layer has free carriers. The defect has the lowest form that a search found near its site, from starts that were built by rule or proposed by learned potentials. It's named as it was built, and its bonds show what it became. Only a few of the added and near atoms have a hole. Most near ones were picked for a bond to an added atom or for the largest change of their potential in our DFT code, so they aren't typical. Each charge has the spin that a search for lower electronic states found in our DFT code, and keeps it with the hole. Of the charges that stayed at the defect, those given are up to three that HSE06 has lowest as the Fermi level crosses the upper half of the gap of amorphous InGaZnO₄, with the one at its top, and the neutral one of a bare O vacancy. None under −4 was tried, and those over +4 only for some impurities and added protons. The defect's own images are removed by that model too, with static permittivities, and its cell is lined up with the clean stack at the far atoms. The PAW files are Ga_d, In_d, N, O, Si_GW and Zn. VASP's warning from BRMIX comes once, as a charged cell's run starts from neutral atoms' densities, and is harmless there. Where mixing didn't settle, a run went on by direct minimisation, and any error from FEXCP is that first try's.", "known_errors": "Against measurements, this study's HSE06 values (r²SCAN's at metals) were off on average by 0.32 eV (28.4%) in 55 shifts of atoms at interfaces or defects (with the right sign in 50 of the 51 of 0.3 eV or more), 0.33 eV (12.1%) in 16 shifts between layers (with the right sign in 16 of the 16 of 0.3 eV or more) and 0.42 eV (42% of a typical shift of 1 eV) in 38 lines counted from another element's or from a metal's Fermi level. Our marks are 25% with nine right signs in ten for each of the first two groups, and 0.5 eV for the third. By those, the first misses. Without GeO₂'s values, whose miss led us to change Ge's PAW file, the first group was 0.29 eV (26.6%) off, and the first misses. 49 more measured values have no calculated one. A measured peak's assignment to a bonding is itself often inferred, and some were measured on another shell, as Ga's and Ge's 3d. Of the shifts in the first two groups, In's 2 were 0.20 eV (41%) off, too small; Ga's 6 were 0.39 eV (55%) off, too small; O's 12 were 0.50 eV (32.1%) off. As a test of the frozen core, HSE06's shifts between gas molecules were set against all-electron ΔSCF in PySCF: N 1s was, on average over 5 shifts, 0.07 eV (2%) off; In 3d was, in one shift, within 0.01 eV (1%); Ga 2p was, on average over 2 shifts, 0.08 eV (5%) too large; O 1s was, on average over 15 shifts, 0.02 eV (1%) off. In r²SCAN, a cell of twice the area moved six shifts in three clean stacks by up to 0.04 eV (4% of a shift of 1 eV), and a 4 × 4 mesh of k-points by up to 0.01. A shift between two layers includes this model's interface dipole. Its error can only be judged from the band offsets, which have the functional's own error too. In our DFT code's HSE06 its barrier for holes from amorphous InGaZnO₄ into amorphous SiO₂, as a mean over its interfaces, is 0.81 eV (51%) under one laboratory's measurement. Over this study's defects the size checks average 0.02, 0.03 and 0.07 eV at charges 0, ±1 and ±2 (about 9, 3 and 6% of the initial-state changes), though far-reaching forms have none. At ±3 and ±4, where few have one, the correction for the defect's images averages 0.4 eV (25%). No higher charge has one, so those are the least sure. ", "notes": ["With the defect in charge +5, the passivant has left the vacancy's neighbours, and bonds only to O202 and O176; In30 lies 2.0 Å from its own site in the clean stack; Ga14 lies 1.3 Å from its own site in the clean stack; O202 lies 2.1 Å from its own site in the clean stack; N246 lies 2.5 Å from the site of O123, on which it was put; 39 bonds beyond the defect's own atoms have formed or broken, so the changes include a rearrangement of the stack; the far atoms' levels scatter by up to 0.34 eV about the model of its charge (34% of a shift of 1 eV), so the correction and line-up that all its values share are less sure. ", "An unpaired electron splits the lines of the atoms that it lies on, and the values are of the mean.", "No value is given where a run didn't converge or gave no result. That is so in HSE06 for N246 in charge +5 and O202 in charge +5.", "No value is given where the hole pulls an empty level under the filled ones, and draws electrons into it, which sudden photoemission need not do. That is so in r²SCAN and PBEsol for N246 in charge +5, O202 in charge +5 and N246 in charge 0, and in PBEsol for In30 in charge 0.", "No value is given where it wasn't run, as r²SCAN's hole had drawn electrons into an empty level. That is so in HSE06 for N246 in charge 0.", "No value is given where the far atoms' levels don't move as a lone hole would move them, so that its images can't be removed. That is so in PBEsol for Ga14 in charge 0."], "conventions": "A shift is positive where the binding energy is higher, and counts from a layer's mean line in the clean stack: In 3d, Ga 2p and O 1s from that of the amorphous InGaZnO₄. A mean line is that of the layer's regular inner atoms, with their mean initial state and the mean screening of up to three of them. A shift's initial-state part is that of the core's Kohn–Sham level in the ground state, and its final-state part is the rest, which comes from how the hole is screened. Each binding energy is calculated as a difference from the same line in a gas, and put on an absolute scale by the measured N 1s at 405.56 eV in NH₃ (as given in Huang, J. Chem. Theory Comput., 20, 7990, 2024) and O 1s at 539.9 eV in H₂O (as given in Huang, J. Chem. Theory Comput., 20, 7990, 2024). A shift uses no measured value. The valence edge of amorphous InGaZnO₄ is its bulk's, at the layer's middle in the clean stack, in each functional's own bands, and a crystal's includes spin–orbit coupling. Its distance from this cell's last filled level is our DFT code's, with r²SCAN's for PBEsol. A measurement from the Fermi level is higher by that level's height over the edge. An IAO charge is an atom's charge in our DFT code's intrinsic atomic orbitals, in HSE06, without the hole. Atoms keep their numbers in the clean stack. A depth counts from the plane that divides two layers, which an interface's own atoms can lie on either side of. Interface 1 is amorphous InGaZnO₄ under amorphous SiO₂. Interface 2 is amorphous InGaZnO₄ over amorphous SiO₂. Added atoms follow the last. A change is an atom's binding energy with the defect, less its own in the clean stack. Places in Å count from the defect's centre, with z across the layers. In the model of the images the defect is three Gaussian charges of either sign, at that centre and 4 Å above and below it, which add up to its own and are fitted to the far atoms' levels.", "mean_lines_of_the_clean_stack": [{"line": "In 3d", "layer": "amorphous InGaZnO₄", "inner_atoms": 8, "of_which_a_hole_counts_in_the_mean": 3, "shift_eV": "the zero", "In 3d binding energy from the valence edge of amorphous InGaZnO₄, less that of gaseous InCl₃ from the vacuum, eV": {"HSE06": -11.27, "r²SCAN": -10.46, "PBEsol": -10.17}, "standard_deviation_of_their_initial_state_shifts_in_PBEsol_eV": 0.14, "slope_of_the_layer's_initial_state_shifts_along_z_in_PBEsol_eV_per_nm": -0.1, "part of the line that is screening by the other layers, in the continuum model, eV": 0.06}, {"line": "Ga 2p", "layer": "amorphous InGaZnO₄", "inner_atoms": 13, "of_which_a_hole_counts_in_the_mean": 3, "shift_eV": "the zero", "Ga 2p binding energy from the valence edge of amorphous InGaZnO₄, less that of gaseous GaCl₃ from the vacuum, eV": {"HSE06": -11.17, "r²SCAN": -10.38, "PBEsol": -10.08}, "standard_deviation_of_their_initial_state_shifts_in_PBEsol_eV": 0.16, "slope_of_the_layer's_initial_state_shifts_along_z_in_PBEsol_eV_per_nm": -0.1, "part of the line that is screening by the other layers, in the continuum model, eV": 0.05}, {"line": "O 1s", "layer": "amorphous InGaZnO₄", "inner_atoms": 48, "of_which_a_hole_counts_in_the_mean": 3, "shift_eV": "the zero", "O 1s binding energy from the valence edge of amorphous InGaZnO₄, eV": {"HSE06": 527.8, "r²SCAN": 528.65, "PBEsol": 529.04}, "standard_deviation_of_their_initial_state_shifts_in_PBEsol_eV": 0.29, "slope_of_the_layer's_initial_state_shifts_along_z_in_PBEsol_eV_per_nm": -0.1, "part of the line that is screening by the other layers, in the continuum model, eV": 0.04}, {"line": "O 1s", "layer": "amorphous SiO₂", "inner_atoms": 37, "of_which_a_hole_counts_in_the_mean": 3, "shift_eV": {"HSE06": 1.6, "r²SCAN": 1.64, "PBEsol": 1.53}, "O 1s binding energy from the valence edge of amorphous InGaZnO₄, eV": {"HSE06": 529.41, "r²SCAN": 530.29, "PBEsol": 530.57}, "standard_deviation_of_their_initial_state_shifts_in_PBEsol_eV": 0.22, "slope_of_the_layer's_initial_state_shifts_along_z_in_PBEsol_eV_per_nm": 0.53, "part of the line that is screening by the other layers, in the continuum model, eV": -0.09}], "the_same_atoms_in_the_clean_stack": [{"atom": "In30", "place": "0.1 Å into the amorphous SiO₂ from interface 1", "bonds_angstrom": {"O107": 1.995, "O127": 2.078, "O123": 2.137, "O176": 2.194, "O202": 2.325}, "iao_charge": 1.3, "In 3d shift, eV": {"HSE06": 0.06, "r²SCAN": 0.06, "PBEsol": 0.05}, "parts_of_PBEsol's_shift_eV": {"initial_state": -0.22, "final_state": 0.27}}, {"atom": "Ga14", "place": "2.6 Å into the amorphous InGaZnO₄ from interface 1", "bonds_angstrom": {"O130": 1.831, "O61": 1.84, "O123": 1.844, "O72": 1.894}, "iao_charge": 1.07, "Ga 2p shift, eV": {"HSE06": -0.22, "r²SCAN": -0.21, "PBEsol": -0.18}, "parts_of_PBEsol's_shift_eV": {"initial_state": -0.21, "final_state": 0.03}}, {"atom": "O202", "place": "1.5 Å into the amorphous InGaZnO₄ from interface 1", "bonds_angstrom": {"Si157": 1.641, "In25": 2.092, "In30": 2.325}, "bond_angles_degrees": [90, 91, 126], "iao_charge": -0.91, "O 1s shift, eV": {"HSE06": -0.15, "r²SCAN": -0.14, "PBEsol": -0.21}, "parts_of_PBEsol's_shift_eV": {"initial_state": -0.79, "final_state": 0.58}}], "with_the_defect": [{"charge": "+5", "net_spin_moment_mu_B": 0, "place": "0.5 Å into the amorphous InGaZnO₄ from interface 1", "new_bonds_angstrom": {"Ga5–O89": 2.01, "Ga10–O218": 1.99, "Ga13–O74": 1.9, "Ga14–O214": 1.92, "In25–O72": 2.2, "In25–O221": 2.19, "In28–O212": 2.21, "In29–O211": 2.16, "In30–O86": 2.32, "In30–O184": 2.16, "Zn49–O224": 2.12, "Zn51–O103": 2.25, "Zn52–O188": 2.13, "Zn53–O223": 2.24, "Zn54–O108": 2.07, "Si157–O241": 1.67, "O176–N246": 1.37, "O202–N246": 1.17}, "broken_bonds_angstrom": {"Ga1–O241": 3.02, "Ga4–O79": 3.13, "Ga5–O203": 3.11, "Ga9–O221": 2.69, "Ga10–O74": 2.79, "Ga11–O176": 2.47, "Ga13–O121": 2.73, "In22–O241": 3.05, "In25–O184": 3.7, "In25–O202": 3.15, "In27–O221": 2.9, "In28–O223": 3.23, "In29–O119": 3.97, "In29–O122": 3.34, "In30–O176": 4.07, "In30–O202": 3.09, "In34–O103": 2.9, "Zn48–O214": 3.24, "Zn49–O226": 2.4, "Zn52–O67": 2.33, "Zn54–O61": 3.1, "Zn59–O117": 2.46, "Si157–O202": 4.61}, "atoms_with_a_hole": [{"atom": "N246", "which": "added", "place": "0.5 Å into the amorphous InGaZnO₄ from interface 1", "bonds_angstrom": {"O202": 1.172, "O176": 1.369}, "bond_angles_degrees": [113], "iao_charge": 0.33}, {"atom": "In30", "which": "2.9 Å from the defect's centre", "place": "1.6 Å into the amorphous SiO₂ from interface 1", "bonds_angstrom": {"O107": 1.977, "O127": 1.979, "O184": 2.158, "O86": 2.324}, "iao_charge": 1.37, "In 3d shift, eV": {"HSE06": 2.69, "r²SCAN": 2.62, "PBEsol": 2.45}, "parts_of_PBEsol's_shift_eV": {"initial_state": 2.11, "final_state": 0.34}, "change_eV": {"HSE06": 2.63, "r²SCAN": 2.56, "PBEsol": 2.4}, "parts_of_PBEsol's_change_eV": {"initial_state": 2.32, "final_state": 0.08}}, {"atom": "Ga14", "which": "4.8 Å from the defect's centre", "place": "3.7 Å into the amorphous InGaZnO₄ from interface 1", "bonds_angstrom": {"O130": 1.798, "O61": 1.8, "O72": 1.901, "O214": 1.921}, "iao_charge": 1.1, "Ga 2p shift, eV": {"HSE06": 0.85, "r²SCAN": 0.82, "PBEsol": 0.82}, "parts_of_PBEsol's_shift_eV": {"initial_state": 0.84, "final_state": -0.02}, "change_eV": {"HSE06": 1.07, "r²SCAN": 1.04, "PBEsol": 0.99}, "parts_of_PBEsol's_change_eV": {"initial_state": 1.04, "final_state": -0.05}}, {"atom": "O202", "which": "bonded to the added N", "place": "1.1 Å into the amorphous InGaZnO₄ from interface 1", "bonds_angstrom": {"N246": 1.172}, "iao_charge": -0.21}], "near_atoms_angstrom": {"N246": [0.0, 0.0, 0.0], "O202": [1.0, -0.02, -0.61], "O176": [-0.74, 1.13, -0.25], "O107": [1.33, 0.51, 2.12], "Si147": [-2.27, 1.11, 0.62], "In30": [1.33, -1.47, 2.1], "O223": [-2.97, -0.23, 0.05], "O135": [-1.79, 1.12, 2.15], "O127": [-0.06, -2.79, 1.6], "Zn41": [-2.67, -0.19, -1.87], "Ga11": [-0.33, 2.36, -2.35], "O194": [1.52, 2.9, 0.85], "O203": [1.07, -1.44, -2.95], "O178": [-1.6, 1.08, -2.89], "Si149": [1.9, 2.18], "O61": [1.25, 1.68, -2.87], "Zn49": [-0.19, -0.19, -3.72], "Ga14": [2.99, 1.97, -3.24]}, "PBEsol's initial-state changes of the near atoms' lines, with no hole, eV": {"O202 1s": 3.94, "O176 1s": 3.04, "O107 1s": 1.98, "Si147 2p": 1.5, "In30 3d": 2.32, "O223 1s": 0.92, "O135 1s": 1.57, "O127 1s": 1.82, "Zn41 2p": 0.97, "Ga11 2p": 1.09, "O194 1s": 1.65, "O203 1s": 1.02, "O178 1s": 1.27, "Si149 2p": 1.73, "O61 1s": 0.59, "Zn49 2p": 0.74}}, {"charge": "0", "net_spin_moment_mu_B": 1, "hirshfeld_spins_in_dft's_HSE06": {"N246": 0.82}, "place": "1.3 Å into the amorphous InGaZnO₄ from interface 1", "new_bonds_angstrom": {"Ga14–N246": 1.9, "In25–N246": 2.17, "In30–N246": 2.16}, "atoms_with_a_hole": [{"atom": "N246", "which": "added", "place": "1.3 Å into the amorphous InGaZnO₄ from interface 1", "bonds_angstrom": {"Ga14": 1.905, "In30": 2.155, "In25": 2.166}, "bond_angles_degrees": [97, 110, 140], "iao_charge": -0.67}, {"atom": "In30", "which": "bonded to the added N", "place": "0.1 Å into the amorphous SiO₂ from interface 1", "bonds_angstrom": {"O107": 1.999, "O127": 2.052, "N246": 2.155, "O176": 2.2, "O202": 2.473}, "iao_charge": 1.25, "In 3d shift, eV": {"HSE06": -0.02, "r²SCAN": -0.04}, "change_eV": {"HSE06": -0.07, "r²SCAN": -0.1}}, {"atom": "Ga14", "which": "bonded to the added N", "place": "2.7 Å into the amorphous InGaZnO₄ from interface 1", "bonds_angstrom": {"O130": 1.831, "O61": 1.843, "O72": 1.892, "N246": 1.905}, "iao_charge": 1.01, "Ga 2p shift, eV": {"HSE06": -0.26, "r²SCAN": -0.27}, "change_eV": {"HSE06": -0.04, "r²SCAN": -0.06}}, {"atom": "O202", "which": "2.9 Å from the defect's centre", "place": "1.5 Å into the amorphous InGaZnO₄ from interface 1", "bonds_angstrom": {"Si157": 1.629, "In25": 2.105, "In30": 2.473}, "bond_angles_degrees": [87, 89, 124], "iao_charge": -0.92, "O 1s shift, eV": {"HSE06": -0.4, "r²SCAN": -0.39, "PBEsol": -0.49}, "parts_of_PBEsol's_shift_eV": {"initial_state": -0.96, "final_state": 0.47}, "change_eV": {"HSE06": -0.25, "r²SCAN": -0.25, "PBEsol": -0.28}, "parts_of_PBEsol's_change_eV": {"initial_state": -0.17, "final_state": -0.11}}], "near_atoms_angstrom": {"N246": [0.0, 0.0, 0.0], "Ga14": [0.44, 1.24, -1.37], "In30": [-1.58, -0.4, 1.41], "In25": [0.22, -2.03, -0.72], "O61": [-1.22, -2.13], "O202": [-1.82, -2.22, -0.25], "O243": [2.63, 0.83, 1.07], "O72": [1.43, 0.28, -2.66], "O184": [0.72, -2.59, 1.46], "O203": [-0.91, -1.34, -2.63], "Zn53": [3.07, -0.85, 0.06], "O130": [1.48, 2.68, -0.92], "O176": [-2.98, 1.05, 0.53], "O83": [2.26, -2.17, -1.11], "O107": [-1.2, 0.69], "O244": [1.55, -0.65, 2.98], "Zn56": [0.98, 3.25, 0.97]}, "PBEsol's initial-state changes of the near atoms' lines, with no hole, eV": {"Ga14 2p": 0.11, "In30 3d": 0.0, "In25 3d": -0.06, "O61 1s": 0.08, "O202 1s": -0.17, "O243 1s": 0.22, "O72 1s": -0.02, "O184 1s": -0.01, "O203 1s": 0.01, "Zn53 2p": 0.06, "O130 1s": 0.08, "O176 1s": -0.03, "O83 1s": -0.06, "O107 1s": -0.03, "O244 1s": 0.06, "Zn56 2p": 0.09}}, {"charge": "−1", "net_spin_moment_mu_B": 0, "place": "1.3 Å into the amorphous InGaZnO₄ from interface 1", "new_bonds_angstrom": {"Ga14–N246": 1.87, "In25–N246": 2.11, "In26–O202": 2.44, "In30–N246": 2.09, "Zn53–N246": 2.18}, "broken_bonds_angstrom": {"In30–O202": 3.09}, "atoms_with_a_hole": [{"atom": "N246", "which": "added", "place": "1.3 Å into the amorphous InGaZnO₄ from interface 1", "bonds_angstrom": {"Ga14": 1.874, "In30": 2.093, "In25": 2.112, "Zn53": 2.184}, "iao_charge": -1.08, "N 1s binding energy from the valence edge of amorphous InGaZnO₄, eV": {"HSE06": 393.38, "r²SCAN": 394.14, "PBEsol": 394.73}}, {"atom": "In30", "which": "bonded to the added N", "place": "0.1 Å into the amorphous SiO₂ from interface 1", "bonds_angstrom": {"O107": 2.0, "O127": 2.031, "N246": 2.093, "O176": 2.271}, "iao_charge": 1.2, "In 3d shift, eV": {"HSE06": -0.5, "r²SCAN": -0.49, "PBEsol": -0.43}, "parts_of_PBEsol's_shift_eV": {"initial_state": -0.54, "final_state": 0.11}, "change_eV": {"HSE06": -0.56, "r²SCAN": -0.55, "PBEsol": -0.48}, "parts_of_PBEsol's_change_eV": {"initial_state": -0.32, "final_state": -0.16}}, {"atom": "Ga14", "which": "bonded to the added N", "place": "2.6 Å into the amorphous InGaZnO₄ from interface 1", "bonds_angstrom": {"O130": 1.864, "O61": 1.87, "N246": 1.874, "O72": 1.911}, "iao_charge": 0.97, "Ga 2p shift, eV": {"HSE06": -0.88, "r²SCAN": -0.85, "PBEsol": -0.74}, "parts_of_PBEsol's_shift_eV": {"initial_state": -0.57, "final_state": -0.17}, "change_eV": {"HSE06": -0.66, "r²SCAN": -0.63, "PBEsol": -0.57}, "parts_of_PBEsol's_change_eV": {"initial_state": -0.36, "final_state": -0.21}}, {"atom": "O202", "which": "3.4 Å from the defect's centre", "place": "1.8 Å into the amorphous InGaZnO₄ from interface 1", "bonds_angstrom": {"Si157": 1.633, "In25": 2.185, "In26": 2.445}, "bond_angles_degrees": [90, 115, 150], "iao_charge": -0.92, "O 1s shift, eV": {"HSE06": -0.74, "r²SCAN": -0.71, "PBEsol": -0.76}, "parts_of_PBEsol's_shift_eV": {"initial_state": -1.24, "final_state": 0.48}, "change_eV": {"HSE06": -0.59, "r²SCAN": -0.57, "PBEsol": -0.55}, "parts_of_PBEsol's_change_eV": {"initial_state": -0.45, "final_state": -0.1}}], "near_atoms_angstrom": {"N246": [0.0, 0.0, 0.0], "Ga14": [0.08, 1.3, -1.34], "In30": [-1.55, -0.1, 1.4], "In25": [-0.24, -1.93, -0.81], "Zn53": [2.13, -0.5, 0.09], "O184": [0.37, -2.44, 1.52], "O243": [2.37, 1.16, 1.21], "O72": [1.09, 0.47, -2.74], "O83": [1.87, -2.02, -1.18], "O61": [-1.59, 1.59, -2.14], "O130": [1.12, 2.8, -0.95], "O203": [-1.21, -2.71], "O244": [1.23, -0.44, 3.02], "O202": [-2.35, -2.41, -0.49], "O176": [-3.17, 1.24, 0.54], "Si151": [1.62, -1.93, 2.43], "Si174": [1.93, 1.0, 2.75]}, "PBEsol's initial-state changes of the near atoms' lines, with no hole, eV": {"Ga14 2p": -0.36, "In30 3d": -0.32, "In25 3d": -0.28, "Zn53 2p": -0.63, "O184 1s": -0.51, "O243 1s": -0.52, "O72 1s": -0.35, "O83 1s": -0.66, "O61 1s": -0.19, "O130 1s": -0.31, "O203 1s": -0.25, "O244 1s": -0.29, "O202 1s": -0.45, "O176 1s": -0.33, "Si151 2p": -0.38, "Si174 2p": -0.39}}], "agreement_of_the_functionals_on_the_changes": {"margin": 0.1, "all methods": {"on_each_atom's_sign": {"agree": 6, "disagree": 0, "too_close_to_tell": 2}, "on_each_pair's_order": {"agree": 24, "disagree": 0, "too_close_to_tell": 4}}, "r²SCAN against HSE06": {"on_each_atom's_sign": {"agree": 6, "disagree": 0, "too_close_to_tell": 2}, "on_each_pair's_order": {"agree": 24, "disagree": 0, "too_close_to_tell": 4}, "mean_difference": -0.0112, "mean_absolute_difference_as_percent_of_the_mean_size": 3.6, "mean_absolute_difference_in_changes_between_atoms_as_percent_of_their_mean_size": 3.3}, "PBEsol against HSE06": {"on_each_atom's_sign": {"agree": 6, "disagree": 0}, "on_each_pair's_order": {"agree": 12, "disagree": 0, "too_close_to_tell": 3}, "mean_difference": -0.0217, "mean_absolute_difference_as_percent_of_the_mean_size": 9.5, "mean_absolute_difference_in_changes_between_atoms_as_percent_of_their_mean_size": 9.9}}, "median minutes for one hole on 32 CPUs, with each functional starting from the last one's orbitals": {"PBEsol": 9.8, "r²SCAN": 7.4, "HSE06": 69.9}, "run_times": ["single points of the ground state in VASP, in PBEsol, then r²SCAN, then HSE06, 4 runs (245 atoms): 4,174 to 12,795 s each on 32 vCPUs (AMD EPYC, Intel Xeon).", "single points with a core hole in VASP, in PBEsol, then r²SCAN, then HSE06, 26 runs (245 atoms): 3,193 to 19,955 s each on 32 vCPUs (AMD EPYC, Intel Xeon).", "single points with a core hole in VASP, in PBEsol, then r²SCAN, 3 runs (245 atoms): 1,996 to 7,928 s each on 32 vCPUs (AMD EPYC, Intel Xeon)."]}